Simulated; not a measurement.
{"formula": "Pd12SnBi3", "space_group": "P4/mmm", "property": "orbital make-up of the electronic states", "method": {"name": "r²SCAN, with Löwdin's projections of the states", "program": "our DFT code", "known_error": "In our tests on 61 crystals, our DFT code and VASP agreed within 0.05 eV on a centre and 1 point on a share nine times in ten, but another choice of orbitals often changes a share by 10 to 60% of itself, and typically moves a centre by 0.1 eV, or by 0.3 for an early metal's d and 0.7 for a metal's p."}, "notes": ["Our DFT code projects the states on free atoms' orbitals, made orthogonal by Löwdin's method, and our own script averages over energy, so counts and shares are approximate.", "A shell's centre is the mean energy of the middle 80% of its filled states, over all its element's atoms, and its marks are the means around their 10% and 90% points. Its count includes its share of the bonds, so a formally empty shell has one too.", "Energies are from the Fermi level, and states are counted down to −12 eV, or −17 for Sn 5s, Sn 5p, Bi 6s and Bi 6p. A shell may have gaps between its marks, so its centre is a mean and needn't be a level. Weight in a distant band can pull a mark far out, and the centre too.", "Densities of states are of both spins, and are converged to about 5%, except beside narrow peaks and in dips. Those at the Fermi level are averaged over about 0.1 eV, so beside a steep edge they take in its tail.", "The rest of the states lies in shells that aren't named, such as most elements' outer s, or in no orbital, as between the atoms. Most metals' empty p shells aren't projected on, so their neighbours' counts and shares take in part of that weight.", "These states are calculated without spin–orbit coupling, which would split Bi 6p and Sn 5p."], "structure": {"cell": {"a": 4.08, "c": 16.282}, "sites": [["Pd", "1a", 0, 0, 0], ["Pd", "1b", 0, 0, 0.5], ["Pd", "2g", 0, 0, 0.2471], ["Pd", "4i", 0, 0.5, 0.1188], ["Pd", "4i", 0, 0.5, 0.3734], ["Sn", "1c", 0.5, 0.5, 0], ["Bi", "1d", 0.5, 0.5, 0.5], ["Bi", "2h", 0.5, 0.5, 0.2461]], "relaxed_in": "r²SCAN", "starting_structure": "a calculated one from the Alexandria database"}, "values": {"filled_shells": {"Pd 4d": {"electrons_per_atom": 9.3, "centre_eV": -3.0, "lower_mark_eV": -4.9, "upper_mark_eV": -1.4}, "Sn 5s": {"electrons_per_atom": 1.4, "centre_eV": -8.04, "lower_mark_eV": -9.7, "upper_mark_eV": -1.4}, "Sn 5p": {"electrons_per_atom": 2.4, "centre_eV": -4.58, "lower_mark_eV": -6.1, "upper_mark_eV": -1.7}, "Bi 6s": {"electrons_per_atom": 1.7, "centre_eV": -11.54, "lower_mark_eV": -12.8, "upper_mark_eV": -2.9}, "Bi 6p": {"electrons_per_atom": 3.0, "centre_eV": -4.73, "lower_mark_eV": -6.3, "upper_mark_eV": -1.2}}, "states_at_the_fermi_level_per_eV_per_atom": 0.69, "mean_states_per_eV_per_atom_in_ranges_from_the_fermi_level": {"−1.5 to 0 eV": 0.6, "−0.3 to 0 eV": 0.4, "0 to 0.3 eV": 0.79, "0 to 1.5 eV": 0.46}, "shares_at_the_fermi_level_percent": {"Pd 4d": 56, "Bi 6p": 27, "Sn 5p": 3, "Bi 6s": 1, "the rest": 11}, "states_at_the_fermi_level_per_eV_per_atom_of_its_element": {"Pd 4d": 0.51, "Sn 5s": 0.045, "Sn 5p": 0.37, "Bi 6s": 0.052, "Bi 6p": 1.01}}, "ground_state": {"method": "r²SCAN", "program": "our DFT code", "energy_above_hull_meV_per_atom": 21, "magnetic_order": "none"}, "notes_on_the_results": {"notes": ["Within 1.5 eV of the Fermi level the density of states, per eV and atom and averaged over about 0.1 eV, is highest (1.26) at the lower end of that range. Within 1.5 eV of the Fermi level it is lowest (0.15) at −0.50 eV."]}, "run_times": {"this_property": ["Our DFT code, r²SCAN single point with density of states (16 atoms, 243 k-points, 1,024-point k-mesh for the density of states): 90 s on 16 vCPUs (Intel Xeon)."]}}